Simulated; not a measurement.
{"material": "amorphous As₄₀Ge₁₈Se₄₂", "nominal_atomic_percent": {"As": 40.0, "Ge": 18.0, "Se": 42.0}, "how_its_cells_were_made": "A learned potential (a NEP) cooled 6 melts of about 100 atoms (starting temperature 1200 K) at 0.7 K/ps, under 0.3 GPa, and another, PET-MAD, annealed them. VASP, in r²SCAN+rVV10 without spin, then relaxed each glass's atoms and volume at 0 K. The melts were cooled under a load, which was chosen to bring six trial glasses near their measured densities. So fast a quench leaves more disorder than a real glass has, and the composition may really crystallise or unmix.", "cell": "Number 1 of 6. One cell's values scatter about the glass's.", "atoms_in_the_cell": {"As": 40, "Ge": 18, "Se": 42}, "structure": {"method": "A learned potential's quench, last relaxed in r²SCAN+rVV10 by our DFT code.", "cubic_cell_side_angstrom": 13.998, "positions_angstrom": {"As": [[11.87, 12.57, 10.89], [13.95, 12.23, 0.29], [0.66, 7.49, 5.77], [4.99, 2.81, 7.65], [12.14, 6.88, 8.03], [1.71, 12.48, 6.42], [0.46, 10.05, 12.14], [8.77, 3.07, 0.95], [8.05, 8.43, 6.99], [11.44, 3.22, 13.46], [6.47, 1.61, 3.59], [3.37, 10.69, 7.13], [4.35, 3.66, 0.69], [10.54, 5.33, 9.3], [1.96, 9.47, 8.78], [9.45, 10.57, 6.76], [3.83, 8.6, 10.17], [12.23, 13.6, 13.16], [10.27, 6.44, 13.3], [9.23, 4.21, 12.77], [7.33, 12.1, 3.65], [6.11, 13.21, 7.36], [8.58, 0.2, 3.73], [10.47, 13.26, 2.45], [10.33, 2.81, 4.45], [13.96, 13.36, 2.52], [13.07, 5.15, 13.12], [12.59, 1.84, 4.62], [11.75, 0.73, 9.6], [6.4, 2.32, 1.26], [0.51, 12.95, 9.58], [9.14, 1.13, 5.9], [12.15, 1.02, 2.29], [5.24, 13.42, 3.46], [2.0, 11.21, 10.52], [1.28, 4.16, 13.97], [9.38, 12.74, 11.24], [5.47, 0.29, 13.99], [2.41, 13.98, 8.26], [4.12, 5.46, 2.42]], "Ge": [[11.61, 12.19, 4.42], [10.63, 4.37, 6.28], [9.89, 9.2, 10.2], [8.56, 5.23, 2.12], [3.74, 6.31, 7.14], [8.86, 7.51, 4.83], [2.41, 9.87, 13.72], [7.29, 11.52, 6.0], [8.96, 8.57, 13.43], [6.01, 10.66, 0.21], [1.09, 3.22, 2.28], [2.71, 3.28, 8.56], [0.22, 9.42, 2.62], [2.52, 6.68, 11.24], [5.04, 2.92, 11.27], [2.15, 6.22, 1.04], [12.46, 2.33, 11.41], [7.62, 8.49, 2.67]], "Se": [[2.29, 10.43, 2.05], [1.79, 5.46, 8.2], [4.81, 11.77, 8.76], [7.01, 6.7, 1.12], [7.94, 5.24, 4.41], [5.11, 4.63, 6.14], [2.98, 3.79, 3.66], [10.87, 13.58, 6.39], [11.69, 9.14, 8.61], [8.5, 11.1, 9.63], [13.65, 11.87, 7.62], [1.15, 1.88, 7.47], [6.13, 9.42, 5.96], [2.75, 2.57, 10.85], [3.41, 7.65, 13.52], [11.35, 6.64, 5.65], [8.8, 4.93, 7.66], [10.78, 9.78, 12.31], [5.2, 7.28, 8.72], [9.35, 0.8, 9.96], [6.24, 0.93, 11.82], [0.1, 1.04, 12.64], [4.41, 13.79, 5.7], [5.43, 4.7, 12.81], [4.1, 11.42, 13.01], [12.52, 10.55, 1.27], [13.29, 3.96, 3.64], [13.51, 4.43, 10.84], [1.77, 0.94, 2.4], [12.13, 3.67, 7.92], [8.77, 7.17, 10.39], [6.35, 3.61, 9.46], [7.27, 12.74, 0.33], [5.54, 9.73, 2.38], [0.32, 7.8, 11.38], [0.17, 7.1, 2.0], [9.21, 9.79, 1.44], [3.02, 7.64, 5.29], [0.0, 9.62, 5.03], [10.11, 10.17, 4.45], [10.72, 6.15, 1.67], [6.84, 9.21, 12.51]]}}, "density": {"method": "The volume that VASP's r²SCAN+rVV10 gave after the learned potential's quench.", "known_error": "It was about 4% under the measured density in 32 chalcogenide glasses and films.", "g_per_cm3": 4.61}, "thermal_conductivity": {"method": "Calculated by the harmonic theory of Allen and Feldman, in r²SCAN+rVV10 without spin, by our plane-wave PAW DFT code. That relaxed the cell's atoms again at its volume, to 0.003 eV/Å, and found its force constants by perturbation theory, at 300 eV and Γ. They were interpolated to 4×4×4 wavevectors. The long-ranged forces of the Born charges are left out in this cell, where the filled and empty levels at that k-point, which may be a defect's, lie within 0.5 eV, and the levels there are smeared by 0.05 eV. A mode's diffusivity sums its couplings to the others by the heat flux, and we gave that sum's delta function a Gaussian's standard deviation of 0.43 meV, which is four spacings of the lower half of the modes. The modes have Bose–Einstein statistics, and the structure is frozen at every temperature. Anharmonicity, the long free paths of sound waves, any electrons' heat and a film's interfaces are left out.", "known_error": "It usually reads low, and it failed its check on changes. For about 35 chalcogenide glasses and films at room temperature, it gave a median of about 0.75 of the measured value, and 0.6 to 1.15 for eight in ten. Most bulk selenides read about 0.7, as did Ge₂Sb₂Te₅, the best-measured film, while one laboratory's films and two Te-rich glasses mostly read high. It followed the changes among bulk Ge–Ga–Se glasses, but among like tellurides it did worse than assuming none. Other temperatures are unchecked, and many such glasses soften or crystallise below 600 K.", "at_300_k_w_per_m_k": 0.174, "along_x_y_and_z_at_300_k_w_per_m_k": [0.142, 0.206, 0.172], "by_temperature_w_per_m_k": {"100 K": 0.155, "150 K": 0.166, "200 K": 0.17, "250 K": 0.172, "300 K": 0.174, "400 K": 0.175, "500 K": 0.175, "600 K": 0.176}}, "run_times": ["r²SCAN+rVV10 relaxation, perturbation theory and Allen–Feldman sums in our DFT code (100 atoms): 868 s on 16 vCPUs (AMD EPYC)."]}